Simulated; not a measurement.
{"formula": "AgIn6Sn", "space_group": "P-1", "property": "plasma frequency and Fermi velocity", "method": {"name": "r²SCAN", "program": "The DFT code and BoltzTraP2 26.3.1", "known_error": "In our tests on 28 metals, its plasma frequencies missed the measured ones by 13% in the median and were mostly too high, most of all in the magnets Fe and FeSn, at 1.7 and 2.6 times the measured."}, "notes": ["The sums over the Fermi surface are at 300 K, without spin–orbit coupling. The plasma frequency is Drude's, unscreened. All electrons are taken to have one mean free path λ, which isn't calculated. Correlations that make electrons heavier are left out.", "The remaining notes are on the crystal's structure and ground state.", "r²SCAN puts grey tin, the reference for Sn, about 0.1 eV per atom too far below white tin, the metal (against the real difference in Mehl et al., arXiv:2010.07168). So a metal's formation energy can be about 0.1 eV too high for each Sn atom, as our fit to measured intermetallics also finds, with a wide scatter. That changes its energy above the hull only where elemental Sn is a competing phase."], "caution": "Some of these results are doubtful; see the notes after them.", "structure": {"cell": {"a": 4.684, "b": 7.492, "c": 7.442, "alpha": 63.22, "beta": 73.3, "gamma": 72.32}, "sites": [["Ag", "1a", 0, 0, 0], ["In", "2i", 0.1248, 0.5447, 0.1996], ["In", "2i", 0.2241, 0.7897, 0.727], ["In", "2i", 0.4154, 0.95, 0.2448], ["Sn", "1h", 0.5, 0.5, 0.5]], "relaxed_in": "r²SCAN", "starting_structure": "a calculated one from the Alexandria database"}, "values": {"plasma_frequency_eV": 5.9, "rms_fermi_velocity_1e5_m_per_s": 9.47, "resistivity_times_mean_free_path_1e-16_ohm_m2": 14.2, "lowest_plasma_frequency_eV": 5.56, "highest_plasma_frequency_eV": 6.29, "resistivity_times_mean_free_path_along_best_axis_1e-16_ohm_m2": 12.7, "resistivity_times_mean_free_path_along_worst_axis_1e-16_ohm_m2": 15.5}, "ground_state": {"method": "r²SCAN", "program": "dft", "energy_above_hull_meV_per_atom": 70, "magnetic_order": "none"}, "notes_on_the_results": {"notes": ["The plasma frequency is 6.29 eV at 11° from [011], 5.82 at 11° from [01−1] and 5.56 at 15° from the normal to the bc plane, with a root mean square of 5.90. On their own k-mesh, these sums have 0.41 states per eV and atom at the Fermi level.", "The resistivity times λ is 12.7 × 10⁻¹⁶ Ω m² at 9° from [011], 14.7 at 12° from [01−1] and 15.5 at 15° from the normal to the bc plane, with a harmonic mean of 14.2.", "A check of the slopes at some points suggests that the interpolation makes the plasma frequency about 4% too low."]}, "run_times": {"this_property": ["r²SCAN single point with band energies, 15 runs (8 atoms, 240 k-points): from 18 s (bands at 164 k-points) to 88 s (bands at 1,951 k-points) on 16 vCPUs (Intel Xeon), summing to 12 min.", "BoltzTraP2, band interpolation and Boltzmann transport, 3 runs (8 atoms): from 10 s (7 bands, 164 irreducible k-points) to 18 s (6 bands, 1,444 irreducible k-points) on 4 vCPUs (AMD EPYC), summing to 41 s.", "BoltzTraP2, band interpolation and Boltzmann transport, 2 runs (8 atoms, 7 bands): 57 s (4,047 irreducible k-points) and 6.7 min (11,701 irreducible k-points) on 32 vCPUs (AMD EPYC).", "Together these used 7.5 vCPU-hours."]}}